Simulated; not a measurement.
{"material": "amorphous B₀.₈Si₀.₂O₁.₆ on Si₃Ge", "family": "amorphous insulators on silicon, germanium and other cubic channels", "design": {"channel": "Si3Ge", "host": "B", "guest": "Si", "share": 0.2, "nitrogen": 0}, "what": "one periodic stack of amorphous B₀.₈Si₀.₂O₁.₆ and Si₃Ge(001), with two interfaces", "formula": "B44Ge24O104Si75", "method": "A stack is periodic, with two abrupt interfaces on Si₃Ge(001), and has no native oxide, interlayer, hydrogen or fixed charge. The insulator has just enough extra anions to take the electrons of the faces' cut bonds. The channel is an unstrained, ordered cell of eight atoms, and not a random alloy. The insulator was melted and quenched between the faces by the learned potential PET-MAD, with every mass set to 25 u, under restraints that keep the channel whole, its back bonds free of anions, the anions apart and the film unpolarised. Then r²SCAN relaxed it for up to about eight steps at one k-point, with the channel's inner planes held, and lined up the two sides by the potentials at their atoms. The insulator's edges are medians over 6 cells of the glass alone, which PET-MAD quenched and r²SCAN relaxed. They are from PBE0 with 1/ε∞ of exact exchange, in one snapshot of PET-MAD's zero-point and 300 K vibrations. The channel's edges are HSE06's at r²SCAN's lattice, with the valence edge raised as spin–orbit coupling raises r²SCAN's. The code is our DFT code, but for the channel's lattice and spin–orbit shift and the glass's ε∞, which are VASP's.", "check_against_measurements": {"summary": "This method failed its check, against internal photoemission from one group on 12 channels and photoemission from seven groups on silicon. Between channels, a change in the insulator's conduction edge over the channel's valence edge was 0.68 eV off (root mean square), where 0.5 was allowed and predicting no change gives 0.70. A change of insulator was 0.69 eV off for electrons, against 0.64, and 0.87 for holes, against 0.92. Without silica, both were about twice as far off as predicting no change. Against internal photoemission, the conduction edges of insulators other than silica lay 0.5 eV too low on silicon, on average, and 0.5 eV too high on germanium. Barriers for holes were 0.7 eV too high on average, and Al₂O₃'s and HfO₂'s on silicon 0.9 to 2.3 eV too high. Nine of the alloy channels weren't compared, SiGe among them. The channel's gap, which the barrier for electrons subtracts, is unchecked, as are the density, the permittivity and the bonds.", "properties": {}}, "caveats": ["The potential feels no long-range field, and it sets where the ions near the interface end up, and so the interface's dipole. Melting eight pairs again in r²SCAN moved their mean barriers by up to 0.7 eV, and the standard errors leave that out.", "A stack has a gap if r²SCAN gives it over 0.3 eV at its one k-point. The others are averaged in, and the mean is unsound if they are the majority.", "By our own rule, a cell is partly crystallised if its cations' strongest Bragg peak is over half a perfect crystal's. Glassy ones have 0.15 to 0.4 of it, and some lie between.", "The hybrid's gaps of these glasses can miss those of real films by about 2 eV either way. Silica's is 9.9 eV against a measured 8.9 (Afanas'ev and Stesmans, 2000)."], "this_stack": {"electron_barrier_ev": 4.296, "hole_barrier_ev": 5.172, "r2scan_gap_at_one_k_point_ev": 0.264}, "mean_of_all_stacks": {"electron_barrier_ev": 4.033, "hole_barrier_ev": 5.435, "percent_with_a_gap": 80.0}, "partly_crystallised": false, "strongest_bragg_peak_of_the_cations": 0.173, "mean_atom_of_the_channel_faces": {"bonds_to_insulator_anions": 2.0, "bonds_to_insulator_cations": 0.0, "bonds_along_the_face": 0.125, "share_with_under_four_bonds": 0.062}, "largest_force_left_ev_angstrom": 0.185, "quench_ps": 13.8, "structure_from_learned_potential": {"lattice_angstrom": [[10.99, 0.0, 0.0], [0.0, 10.99, 0.0], [0.0, 0.0, 32.969]], "sites_fractional": [["Si", 0.0177, 0.0183, 0.4155], ["Si", 0.2444, 0.196, 0.4251], ["Si", 0.0135, 0.5028, 0.4264], ["Si", 0.2197, 0.7235, 0.4126], ["Si", 0.511, 0.0122, 0.4152], ["Si", 0.7991, 0.2877, 0.4179], ["Si", 0.5156, 0.5105, 0.4166], ["Si", 0.7213, 0.7012, 0.4064], ["Ge", 0.1374, 0.366, 0.3854], ["Si", 0.3776, 0.1207, 0.3742], ["Ge", 0.1159, 0.8703, 0.3741], ["Si", 0.3765, 0.6234, 0.376], ["Ge", 0.6292, 0.3668, 0.3785], ["Si", 0.8847, 0.1351, 0.3752], ["Ge", 0.6255, 0.871, 0.3758], ["Si", 0.891, 0.6141, 0.3772], ["Si", 0.0099, 0.2559, 0.3348], ["Ge", 0.2487, 0.9967, 0.3331], ["Si", 0.9941, 0.748, 0.3327], ["Ge", 0.2508, 0.4934, 0.3358], ["Si", 0.5002, 0.25, 0.3343], ["Ge", 0.7563, 0.0042, 0.3345], ["Si", 0.4964, 0.7473, 0.3332], ["Ge", 0.7489, 0.4988, 0.3344], ["Si", 0.1236, 0.1264, 0.2917], ["Si", 0.3764, 0.3736, 0.2917], ["Si", 0.1236, 0.6264, 0.2917], ["Si", 0.3764, 0.8736, 0.2917], ["Si", 0.6236, 0.1264, 0.2917], ["Si", 0.8764, 0.3736, 0.2917], ["Si", 0.6236, 0.6264, 0.2917], ["Si", 0.8764, 0.8736, 0.2917], ["Si", 0.9986, 0.0014, 0.2509], ["Si", 0.2514, 0.2486, 0.2509], ["Si", 0.9986, 0.5014, 0.2509], ["Si", 0.2514, 0.7486, 0.2509], ["Si", 0.4986, 0.0014, 0.2509], ["Si", 0.7514, 0.2486, 0.2509], ["Si", 0.4986, 0.5014, 0.2509], ["Si", 0.7514, 0.7486, 0.2509], ["Ge", 0.1236, 0.3736, 0.2093], ["Si", 0.3764, 0.1264, 0.2093], ["Ge", 0.1236, 0.8736, 0.2093], ["Si", 0.3764, 0.6264, 0.2093], ["Ge", 0.6236, 0.3736, 0.2093], ["Si", 0.8764, 0.1264, 0.2093], ["Ge", 0.6236, 0.8736, 0.2093], ["Si", 0.8764, 0.6264, 0.2093], ["Si", 0.9986, 0.2486, 0.1667], ["Ge", 0.2514, 0.0014, 0.1667], ["Si", 0.9986, 0.7486, 0.1667], ["Ge", 0.2514, 0.5014, 0.1667], ["Si", 0.4986, 0.2486, 0.1667], ["Ge", 0.7514, 0.0014, 0.1667], ["Si", 0.4986, 0.7486, 0.1667], ["Ge", 0.7514, 0.5014, 0.1667], ["Si", 0.1236, 0.1264, 0.125], ["Si", 0.3764, 0.3736, 0.125], ["Si", 0.1236, 0.6264, 0.125], ["Si", 0.3764, 0.8736, 0.125], ["Si", 0.6236, 0.1264, 0.125], ["Si", 0.8764, 0.3736, 0.125], ["Si", 0.6236, 0.6264, 0.125], ["Si", 0.8764, 0.8736, 0.125], ["Si", 0.9973, 0.9996, 0.0862], ["Si", 0.2525, 0.253, 0.0863], ["Si", 0.9989, 0.5024, 0.0836], ["Si", 0.2519, 0.7506, 0.0858], ["Si", 0.5039, 0.9959, 0.0857], ["Si", 0.7533, 0.2493, 0.0826], ["Si", 0.4964, 0.5029, 0.0825], ["Si", 0.7539, 0.7512, 0.0829], ["Ge", 0.1238, 0.3702, 0.0434], ["Si", 0.378, 0.1247, 0.0489], ["Ge", 0.109, 0.8603, 0.0465], ["Si", 0.3792, 0.6423, 0.0423], ["Ge", 0.6163, 0.3663, 0.0404], ["Si", 0.8872, 0.1249, 0.0423], ["Ge", 0.6154, 0.8647, 0.041], ["Si", 0.8948, 0.6417, 0.0408], ["Si", 0.0611, 0.1952, 0.006], ["Ge", 0.2169, 0.0275, 0.0142], ["Si", 0.0017, 0.7122, 0.9785], ["Ge", 0.2275, 0.5268, 0.0047], ["Si", 0.5133, 0.208, 0.0017], ["Ge", 0.7409, 0.0109, 0.0022], ["Si", 0.5247, 0.7118, 0.9874], ["Ge", 0.7462, 0.515, 0.0057], ["Si", 0.3915, 0.5068, 0.9345], ["O", 0.0338, 0.121, 0.5846], ["B", 0.0499, 0.1511, 0.9259], ["O", 0.9481, 0.0084, 0.8191], ["O", 0.858, 0.4536, 0.7135], ["Si", 0.3991, 0.761, 0.5942], ["O", 0.2508, 0.0193, 0.5893], ["O", 0.7319, 0.0304, 0.6882], ["O", 0.0649, 0.8576, 0.7184], ["B", 0.8912, 0.2237, 0.8864], ["O", 0.466, 0.2359, 0.8875], ["B", 0.6339, 0.2199, 0.6066], ["B", 0.0763, 0.91, 0.9319], ["O", 0.7648, 0.6039, 0.6716], ["B", 0.7593, 0.4908, 0.6903], ["B", 0.2454, 0.625, 0.5467], ["O", 0.5408, 0.7288, 0.593], ["B", 0.6406, 0.9393, 0.8445], ["Si", 0.6051, 0.7664, 0.9056], ["O", 0.2809, 0.7327, 0.7784], ["B", 0.4136, 0.4837, 0.677], ["O", 0.9067, 0.7911, 0.6454], ["B", 0.9514, 0.0333, 0.5735], ["O", 0.6991, 0.7266, 0.5458], ["B", 0.3104, 0.9752, 0.5565], ["O", 0.1105, 0.0581, 0.7783], ["O", 0.9109, 0.6706, 0.9426], ["O", 0.4491, 0.4467, 0.4556], ["O", 0.9216, 0.0252, 0.5332], ["B", 0.428, 0.6108, 0.8643], ["O", 0.3747, 0.9595, 0.8993], ["O", 0.019, 0.0587, 0.6938], ["O", 0.3689, 0.5903, 0.676], ["B", 0.3945, 0.7801, 0.7726], ["O", 0.4265, 0.5787, 0.8247], ["O", 0.9265, 0.5658, 0.6157], ["O", 0.1302, 0.6055, 0.8086], ["O", 0.4924, 0.7016, 0.77], ["O", 0.6024, 0.1126, 0.4352], ["O", 0.6602, 0.423, 0.6873], ["O", 0.0857, 0.0351, 0.9329], ["O", 0.585, 0.5112, 0.7813], ["Si", 0.1624, 0.0881, 0.6865], ["O", 0.1172, 0.3453, 0.5243], ["O", 0.9997, 0.4093, 0.822], ["O", 0.5409, 0.9283, 0.8208], ["O", 0.7684, 0.2186, 0.4614], ["B", 0.9189, 0.5776, 0.5753], ["Si", 0.1732, 0.1431, 0.5977], ["O", 0.3169, 0.1897, 0.4687], ["O", 0.2216, 0.7578, 0.8471], ["O", 0.3507, 0.5492, 0.8898], ["B", 0.6749, 0.1255, 0.6689], ["O", 0.4894, 0.5746, 0.5185], ["O", 0.7943, 0.9778, 0.9527], ["O", 0.8775, 0.9706, 0.8869], ["O", 0.6897, 0.1279, 0.6277], ["O", 0.9282, 0.4772, 0.5508], ["B", 0.7848, 0.0326, 0.7255], ["O", 0.0133, 0.1961, 0.8892], ["O", 0.7323, 0.0144, 0.4827], ["B", 0.549, 0.2324, 0.5353], ["Si", 0.6464, 0.3891, 0.8003], ["O", 0.5069, 0.696, 0.8783], ["O", 0.3653, 0.7826, 0.6415], ["B", 0.8576, 0.9908, 0.846], ["O", 0.4389, 0.9491, 0.4526], ["Si", 0.4546, 0.4364, 0.5053], ["B", 0.2119, 0.6983, 0.8106], ["O", 0.4453, 0.6181, 0.96], ["Si", 0.048, 0.4757, 0.5219], ["B", 0.9662, 0.5154, 0.7168], ["O", 0.3781, 0.872, 0.5622], ["O", 0.0432, 0.2303, 0.9581], ["O", 0.9526, 0.9664, 0.4559], ["O", 0.2794, 0.1808, 0.7941], ["O", 0.1365, 0.569, 0.5474], ["O", 0.7907, 0.4205, 0.8037], ["B", 0.8224, 0.0364, 0.9176], ["Si", 0.8643, 0.957, 0.4947], ["O", 0.4432, 0.2181, 0.9587], ["O", 0.1225, 0.631, 0.982], ["O", 0.3281, 0.3925, 0.5259], ["O", 0.3884, 0.3298, 0.8284], ["B", 0.2297, 0.3285, 0.5408], ["O", 0.1267, 0.8404, 0.9029], ["O", 0.7771, 0.5046, 0.9528], ["B", 0.9861, 0.9553, 0.715], ["O", 0.619, 0.1946, 0.5662], ["Si", 0.0975, 0.4722, 0.7911], ["B", 0.3407, 0.965, 0.9345], ["B", 0.8014, 0.6155, 0.9349], ["O", 0.5945, 0.3222, 0.6254], ["O", 0.8761, 0.9501, 0.7332], ["O", 0.7498, 0.1131, 0.7546], ["B", 0.168, 0.8567, 0.8637], ["O", 0.4522, 0.3772, 0.6789], ["B", 0.5023, 0.5968, 0.7921], ["B", 0.8445, 0.8598, 0.6173], ["O", 0.2434, 0.2513, 0.5729], ["O", 0.1834, 0.1686, 0.646], ["O", 0.5602, 0.8082, 0.9511], ["O", 0.9045, 0.9574, 0.6019], ["B", 0.6352, 0.1544, 0.7629], ["O", 0.3058, 0.6509, 0.5821], ["O", 0.6164, 0.2732, 0.7728], ["O", 0.8922, 0.3962, 0.4269], ["B", 0.3207, 0.7097, 0.6707], ["O", 0.6433, 0.642, 0.0042], ["B", 0.4172, 0.6657, 0.5039], ["B", 0.7009, 0.1142, 0.4606], ["B", 0.2033, 0.1318, 0.7658], ["B", 0.2939, 0.2993, 0.8044], ["O", 0.0296, 0.8548, 0.9663], ["B", 0.472, 0.2849, 0.9248], ["O", 0.0479, 0.4818, 0.7456], ["O", 0.6094, 0.2125, 0.6884], ["O", 0.5392, 0.0742, 0.7658], ["O", 0.812, 0.1612, 0.9123], ["O", 0.4985, 0.4059, 0.9304], ["O", 0.7418, 0.9988, 0.8308], ["O", 0.7188, 0.6731, 0.9111], ["B", 0.5914, 0.329, 0.6691], ["O", 0.4646, 0.7587, 0.4819], ["O", 0.7258, 0.8303, 0.6085], ["O", 0.8463, 0.8132, 0.5024], ["O", 0.6268, 0.61, 0.4294], ["O", 0.5935, 0.3561, 0.8454], ["O", 0.1482, 0.9604, 0.8419], ["B", 0.8179, 0.742, 0.5348], ["O", 0.1287, 0.1054, 0.4309], ["O", 0.0143, 0.5092, 0.4765], ["O", 0.6452, 0.8871, 0.882], ["O", 0.2328, 0.742, 0.6965], ["O", 0.8467, 0.303, 0.8594], ["Si", 0.8975, 0.6477, 0.6558], ["B", 0.4829, 0.3053, 0.8529], ["O", 0.4696, 0.15, 0.5188], ["B", 0.8817, 0.3773, 0.8277], ["O", 0.6308, 0.1261, 0.993], ["O", 0.2276, 0.9547, 0.6828], ["O", 0.217, 0.3879, 0.7911], ["O", 0.2806, 0.4502, 0.9606], ["O", 0.5613, 0.3478, 0.5202], ["B", 0.1745, 0.8534, 0.6989], ["B", 0.0713, 0.0096, 0.8144], ["O", 0.412, 0.9014, 0.7657], ["O", 0.1229, 0.6206, 0.4249], ["O", 0.2964, 0.0288, 0.5187], ["O", 0.9083, 0.6916, 0.5574], ["B", 0.656, 0.7627, 0.5828], ["O", 0.2187, 0.1581, 0.7256], ["O", 0.3025, 0.9609, 0.9718], ["B", 0.3907, 0.838, 0.4614], ["B", 0.5024, 0.9699, 0.7836], ["B", 0.3613, 0.122, 0.501], ["O", 0.2944, 0.6603, 0.5105], ["O", 0.277, 0.8078, 0.4491], ["O", 0.9949, 0.6084, 0.6906]]}, "structure_after_r2scan": {"lattice_angstrom": [[10.99, 0.0, 0.0], [0.0, 10.99, 0.0], [0.0, 0.0, 32.969]], "sites_fractional": [["Si", 0.0146, 0.0151, 0.4144], ["Si", 0.2376, 0.1968, 0.4219], ["Si", 0.0073, 0.5034, 0.423], ["Si", 0.2185, 0.7211, 0.4115], ["Si", 0.5046, 0.0101, 0.4155], ["Si", 0.7964, 0.2835, 0.4151], ["Si", 0.5075, 0.5103, 0.4136], ["Si", 0.7132, 0.698, 0.4038], ["Ge", 0.1344, 0.3653, 0.3851], ["Si", 0.3745, 0.1188, 0.3737], ["Ge", 0.1157, 0.8689, 0.3737], ["Si", 0.3737, 0.6251, 0.3739], ["Ge", 0.6246, 0.3638, 0.3783], ["Si", 0.8835, 0.132, 0.374], ["Ge", 0.6212, 0.8722, 0.376], ["Si", 0.8871, 0.6163, 0.3761], ["Si", 0.0092, 0.2546, 0.3342], ["Ge", 0.2472, 0.9957, 0.3323], ["Si", 0.9932, 0.7477, 0.3319], ["Ge", 0.2481, 0.492, 0.3349], ["Si", 0.498, 0.2476, 0.3336], ["Ge", 0.7543, 0.0023, 0.3341], ["Si", 0.4956, 0.7472, 0.3323], ["Ge", 0.7457, 0.4972, 0.334], ["Si", 0.1236, 0.1264, 0.2917], ["Si", 0.3764, 0.3736, 0.2917], ["Si", 0.1236, 0.6264, 0.2917], ["Si", 0.3764, 0.8736, 0.2917], ["Si", 0.6236, 0.1264, 0.2917], ["Si", 0.8764, 0.3736, 0.2917], ["Si", 0.6236, 0.6264, 0.2917], ["Si", 0.8764, 0.8736, 0.2917], ["Si", 0.9986, 0.0014, 0.2509], ["Si", 0.2514, 0.2486, 0.2509], ["Si", 0.9986, 0.5014, 0.2509], ["Si", 0.2514, 0.7486, 0.2509], ["Si", 0.4986, 0.0014, 0.2509], ["Si", 0.7514, 0.2486, 0.2509], ["Si", 0.4986, 0.5014, 0.2509], ["Si", 0.7514, 0.7486, 0.2509], ["Ge", 0.1236, 0.3736, 0.2093], ["Si", 0.3764, 0.1264, 0.2093], ["Ge", 0.1236, 0.8736, 0.2093], ["Si", 0.3764, 0.6264, 0.2093], ["Ge", 0.6236, 0.3736, 0.2093], ["Si", 0.8764, 0.1264, 0.2093], ["Ge", 0.6236, 0.8736, 0.2093], ["Si", 0.8764, 0.6264, 0.2093], ["Si", 0.9986, 0.2486, 0.1667], ["Ge", 0.2514, 0.0014, 0.1667], ["Si", 0.9986, 0.7486, 0.1667], ["Ge", 0.2514, 0.5014, 0.1667], ["Si", 0.4986, 0.2486, 0.1667], ["Ge", 0.7514, 0.0014, 0.1667], ["Si", 0.4986, 0.7486, 0.1667], ["Ge", 0.7514, 0.5014, 0.1667], ["Si", 0.1236, 0.1264, 0.125], ["Si", 0.3764, 0.3736, 0.125], ["Si", 0.1236, 0.6264, 0.125], ["Si", 0.3764, 0.8736, 0.125], ["Si", 0.6236, 0.1264, 0.125], ["Si", 0.8764, 0.3736, 0.125], ["Si", 0.6236, 0.6264, 0.125], ["Si", 0.8764, 0.8736, 0.125], ["Si", 0.9923, 0.0005, 0.0848], ["Si", 0.2514, 0.2552, 0.0855], ["Si", 0.9934, 0.5056, 0.0834], ["Si", 0.2563, 0.7428, 0.0858], ["Si", 0.5018, 0.9964, 0.0837], ["Si", 0.7548, 0.247, 0.0825], ["Si", 0.5002, 0.4992, 0.0835], ["Si", 0.7456, 0.7558, 0.0821], ["Ge", 0.1205, 0.3755, 0.0431], ["Si", 0.3824, 0.1328, 0.0467], ["Ge", 0.1448, 0.892, 0.05], ["Si", 0.3879, 0.6378, 0.0438], ["Ge", 0.6236, 0.3676, 0.0403], ["Si", 0.8838, 0.1248, 0.0396], ["Ge", 0.6102, 0.8671, 0.0362], ["Si", 0.8807, 0.6428, 0.041], ["Si", 0.0518, 0.2081, 0.0044], ["Ge", 0.2204, 0.0545, 0.0079], ["Si", 0.9984, 0.7165, 0.9836], ["Ge", 0.2265, 0.5376, 0.0085], ["Si", 0.5188, 0.2197, 0.0002], ["Ge", 0.7351, 0.0148, 0.9985], ["Si", 0.5213, 0.7228, 0.986], ["Ge", 0.7393, 0.5179, 0.0028], ["Si", 0.3668, 0.5512, 0.9357], ["O", 0.0046, 0.1341, 0.5815], ["B", 0.0182, 0.1617, 0.9257], ["O", 0.9306, 0.9997, 0.8136], ["O", 0.7786, 0.4633, 0.7086], ["Si", 0.3623, 0.776, 0.5907], ["O", 0.221, 0.0383, 0.5867], ["O", 0.6792, 0.0546, 0.6909], ["O", 0.015, 0.873, 0.715], ["B", 0.8538, 0.2263, 0.8844], ["O", 0.3911, 0.2995, 0.8923], ["B", 0.5881, 0.2232, 0.6041], ["B", 0.0528, 0.9189, 0.9366], ["O", 0.7233, 0.6097, 0.6581], ["B", 0.6949, 0.5072, 0.6806], ["B", 0.2346, 0.6246, 0.541], ["O", 0.5074, 0.7744, 0.592], ["B", 0.6245, 0.9207, 0.8375], ["Si", 0.6271, 0.749, 0.903], ["O", 0.2268, 0.7824, 0.7846], ["B", 0.3543, 0.4915, 0.6705], ["O", 0.8838, 0.7883, 0.641], ["B", 0.9308, 0.037, 0.5722], ["O", 0.6636, 0.7918, 0.5432], ["B", 0.2682, 0.9873, 0.5528], ["O", 0.1032, 0.0532, 0.7785], ["O", 0.9372, 0.6541, 0.9445], ["O", 0.4303, 0.4523, 0.4517], ["O", 0.9094, 0.0127, 0.5321], ["B", 0.4263, 0.6246, 0.865], ["O", 0.3742, 0.9583, 0.8943], ["O", 0.9839, 0.0818, 0.6953], ["O", 0.3127, 0.5992, 0.6699], ["B", 0.3407, 0.8006, 0.77], ["O", 0.4027, 0.636, 0.825], ["O", 0.915, 0.5639, 0.6128], ["O", 0.0961, 0.6115, 0.7917], ["O", 0.4177, 0.7054, 0.7593], ["O", 0.5954, 0.1129, 0.4347], ["O", 0.586, 0.4558, 0.675], ["O", 0.0441, 0.0431, 0.9341], ["O", 0.5323, 0.5297, 0.7783], ["Si", 0.1282, 0.1021, 0.6863], ["O", 0.1097, 0.3594, 0.5173], ["O", 0.9448, 0.4436, 0.8258], ["O", 0.5215, 0.9131, 0.8148], ["O", 0.7692, 0.2122, 0.4585], ["B", 0.8882, 0.5721, 0.5727], ["Si", 0.1421, 0.1597, 0.5967], ["O", 0.3093, 0.1974, 0.4662], ["O", 0.1203, 0.7465, 0.846], ["O", 0.3346, 0.5796, 0.8886], ["B", 0.6225, 0.1455, 0.6696], ["O", 0.49, 0.5632, 0.5158], ["O", 0.7834, 0.9729, 0.9484], ["O", 0.854, 0.9709, 0.8809], ["O", 0.6365, 0.1348, 0.6283], ["O", 0.9153, 0.4788, 0.5469], ["B", 0.7407, 0.0597, 0.7267], ["O", 0.9767, 0.2062, 0.8893], ["O", 0.728, 0.0078, 0.4789], ["B", 0.5256, 0.2246, 0.5314], ["Si", 0.5914, 0.4145, 0.8026], ["O", 0.5357, 0.6534, 0.8817], ["O", 0.313, 0.7927, 0.6367], ["B", 0.8371, 0.9829, 0.8398], ["O", 0.4354, 0.9463, 0.4535], ["Si", 0.4425, 0.4295, 0.5007], ["B", 0.1503, 0.7118, 0.8073], ["O", 0.403, 0.6751, 0.9587], ["Si", 0.0328, 0.4854, 0.5175], ["B", 0.8922, 0.5123, 0.7158], ["O", 0.3228, 0.8767, 0.5569], ["O", 0.0286, 0.2442, 0.9567], ["O", 0.9508, 0.9567, 0.4545], ["O", 0.2547, 0.1987, 0.7932], ["O", 0.1182, 0.5849, 0.5414], ["O", 0.7345, 0.4453, 0.8095], ["B", 0.7993, 0.0318, 0.9128], ["Si", 0.8574, 0.9477, 0.4921], ["O", 0.4402, 0.2469, 0.9594], ["O", 0.1301, 0.6671, 0.997], ["O", 0.3215, 0.3898, 0.5258], ["O", 0.3168, 0.3722, 0.8291], ["B", 0.2138, 0.3392, 0.5389], ["O", 0.1013, 0.8487, 0.907], ["O", 0.7817, 0.5061, 0.9504], ["B", 0.9438, 0.9774, 0.7144], ["O", 0.5983, 0.2022, 0.5633], ["Si", 0.0353, 0.4789, 0.7885], ["B", 0.3306, 0.9713, 0.9282], ["B", 0.8235, 0.6121, 0.9333], ["O", 0.5347, 0.3241, 0.6195], ["O", 0.833, 0.9768, 0.732], ["O", 0.7112, 0.143, 0.7557], ["B", 0.1164, 0.8557, 0.8656], ["O", 0.3868, 0.3827, 0.6713], ["B", 0.4537, 0.6217, 0.7876], ["B", 0.8212, 0.8694, 0.6172], ["O", 0.21, 0.2721, 0.5737], ["O", 0.1482, 0.1808, 0.6453], ["O", 0.5882, 0.7958, 0.9477], ["O", 0.8856, 0.9661, 0.6024], ["B", 0.5959, 0.174, 0.7676], ["O", 0.2944, 0.6515, 0.5765], ["O", 0.5691, 0.2908, 0.7781], ["O", 0.888, 0.3934, 0.4229], ["B", 0.2685, 0.7204, 0.6662], ["O", 0.6078, 0.609, 0.9968], ["B", 0.417, 0.6548, 0.5018], ["B", 0.698, 0.1107, 0.4583], ["B", 0.1845, 0.1383, 0.7655], ["B", 0.2377, 0.317, 0.8036], ["O", 0.0167, 0.8632, 0.9728], ["B", 0.4385, 0.3313, 0.929], ["O", 0.9591, 0.4685, 0.747], ["O", 0.5604, 0.2398, 0.6864], ["O", 0.5067, 0.0874, 0.7702], ["O", 0.7762, 0.1545, 0.9073], ["O", 0.4743, 0.4483, 0.9375], ["O", 0.7238, 0.9808, 0.8225], ["O", 0.7575, 0.6795, 0.9065], ["B", 0.5301, 0.3452, 0.6627], ["O", 0.4619, 0.7539, 0.4823], ["O", 0.6991, 0.8527, 0.611], ["O", 0.8361, 0.8032, 0.5003], ["O", 0.6209, 0.6069, 0.4274], ["O", 0.5242, 0.397, 0.8465], ["O", 0.1218, 0.9635, 0.845], ["B", 0.7778, 0.754, 0.5332], ["O", 0.1239, 0.1041, 0.4298], ["O", 0.9932, 0.5195, 0.4726], ["O", 0.6342, 0.8654, 0.874], ["O", 0.1815, 0.7526, 0.6927], ["O", 0.8048, 0.3071, 0.8582], ["Si", 0.8648, 0.6451, 0.6508], ["B", 0.4103, 0.3544, 0.8554], ["O", 0.4379, 0.1405, 0.5222], ["B", 0.8301, 0.3986, 0.8309], ["O", 0.6249, 0.1286, 0.9862], ["O", 0.1835, 0.9651, 0.6808], ["O", 0.1417, 0.3783, 0.7872], ["O", 0.2514, 0.4884, 0.9578], ["O", 0.5431, 0.3268, 0.5083], ["B", 0.1254, 0.8656, 0.6961], ["B", 0.0546, 0.0063, 0.8134], ["O", 0.3782, 0.9181, 0.7628], ["O", 0.1237, 0.616, 0.4229], ["O", 0.255, 0.0411, 0.5149], ["O", 0.8354, 0.6763, 0.5586], ["B", 0.6235, 0.8064, 0.5824], ["O", 0.1933, 0.1658, 0.725], ["O", 0.2803, 0.975, 0.9638], ["B", 0.3885, 0.8339, 0.4618], ["B", 0.4729, 0.9747, 0.7823], ["B", 0.3342, 0.126, 0.4996], ["O", 0.293, 0.6414, 0.5051], ["O", 0.2759, 0.8042, 0.4483], ["O", 0.9391, 0.6013, 0.6908]]}, "definitions": "The barrier for holes is the channel's valence edge less the insulator's, and that for electrons is the insulator's conduction edge less the channel's. By our own rule, the glass's valence edge passes over one filled level for every 20 anions, which in oxides usually puts it 0.2 to 0.7 eV under the highest, and with nitrogen can put it further. Its conduction edge passes over up to as many empty levels that are spread over fewer than ten atoms.", "run_times": ["r²SCAN and HSE06 on the channel's crystal in our DFT code (8 atoms): 120 s on 16 vCPUs (Intel Xeon).", "melt, quench and vibrations of the glass with PET-MAD, 6 runs (130 atoms): 3,027 to 3,882 s each on 4 vCPUs (AMD EPYC).", "r²SCAN relaxation of the glass in our DFT code, 6 runs (130 atoms): 197 to 810 s each on 16 vCPUs (AMD EPYC, Intel Xeon).", "levels of the glass in our DFT code, once with HSE06 and twice with dielectric-dependent PBE0, 6 runs (130 atoms): 247 to 446 s each on 16 vCPUs (AMD EPYC).", "melt and quench of the insulator on the channel with PET-MAD, 10 runs (247 atoms): 653 to 1,836 s each on 16 vCPUs (AMD EPYC, Intel Xeon).", "r²SCAN relaxation of the stack in our DFT code, 10 runs (247 atoms): 145 to 438 s each on 16 vCPUs (AMD EPYC, Intel Xeon)."]}